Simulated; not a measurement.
{"formula": "Ga4SnO8", "space_group": "C2/m", "property": "Seebeck coefficient against doping and temperature", "of": {"carriers": "holes"}, "method": {"name": "Boltzmann equation at a constant relaxation time, on HSE06's bands with spin–orbit coupling, as our own script fitted them to its levels and r²SCAN's", "program": "The DFT code and BoltzTraP2 26.3.1"}, "notes": ["BoltzTraP2 interpolated the bands from 216 k-points that symmetry leaves distinct, and misses further points near the edges by about 1 meV.", "Each mass is that of one parabolic band with as many holes and the same conductivity or Seebeck coefficient.", "The values without an axis are for grains of all orientations side by side. In so low a symmetry the axes are the conductivity's principal ones, which are found anew at each doping and temperature.", "While one sign of carrier conducts, the coefficient depends on how the relaxation time changes with energy, and not on its length. The second set of values has scattering in proportion to the density of states, which in doped crystals missed measurements by more, nearly always falling short, and sometimes had the wrong sign.", "Doping only moves the Fermi level in the static crystal's bands, which is crude at 10²¹ per cm³. Phonon drag and polarons are left out, and whether the crystal can be so doped or so heated isn't calculated.", "The remaining notes are on the crystal's structure and ground state.", "The gap in r²SCAN is typically 20 to 30% too narrow, by our tests."], "caution": "Some of these results are doubtful; see the notes after them.", "structure": {"cell": {"a": 12.133, "b": 3.093, "c": 9.591, "beta": 123.43}, "sites": [["Ga", "4i", 0.2395, 0, 0.6335], ["Ga", "4i", 0.4649, 0, 0.2932], ["Sn", "2a", 0, 0, 0], ["O", "4i", 0.1037, 0, 0.6827], ["O", "4i", 0.172, 0, 0.2278], ["O", "4i", 0.3543, 0, 0.54], ["O", "4i", 0.4372, 0, 0.0834]], "relaxed_in": "r²SCAN", "starting_structure": "a calculated one from the Open Quantum Materials Database"}, "values": {"net_doping_per_cm3": [1e+18, 1e+19, 1e+20, 1e+21], "seebeck_coefficient_microvolt_per_K": {"300 K": [721, 523, 325, 131], "600 K": [777, 579, 380, 182], "900 K": [815, 617, 419, 222]}, "seebeck_coefficient_with_scattering_by_density_of_states_microvolt_per_K": {"300 K": [696, 498, 303, 121], "600 K": [760, 562, 363, 166], "900 K": [792, 593, 395, 196]}, "seebeck_coefficient_by_axis_microvolt_per_K": {"best conducting": {"300 K": [713, 515, 317, 119], "600 K": [753, 555, 356, 152], "900 K": [781, 583, 384, 254]}, "second": {"300 K": [749, 550, 352, 158], "600 K": [813, 615, 416, 219], "900 K": [849, 650, 452, 184]}, "third": {"300 K": [692, 494, 297, 114], "600 K": [769, 570, 373, 182], "900 K": [823, 625, 427, 235]}}, "conductivity_over_relaxation_time_1e18_per_ohm_m_s": {"300 K": [0.0063, 0.063, 0.63, 5.7], "600 K": [0.0051, 0.051, 0.5, 4.7], "900 K": [0.0042, 0.042, 0.41, 3.9]}, "conductivity_over_relaxation_time_by_axis_1e18_per_ohm_m_s": {"best conducting": {"300 K": [0.011, 0.11, 1.1, 9.7], "600 K": [0.0079, 0.079, 0.78, 6.9], "900 K": [0.0056, 0.056, 0.56, 5.5]}, "second": {"300 K": [0.0055, 0.055, 0.55, 5.7], "600 K": [0.0057, 0.057, 0.57, 5.7], "900 K": [0.0055, 0.055, 0.55, 5.0]}, "third": {"300 K": [0.0024, 0.024, 0.23, 1.8], "600 K": [0.0016, 0.016, 0.16, 1.4], "900 K": [0.0013, 0.013, 0.13, 1.2]}}, "fermi_level_below_the_valence_band_top_eV": {"300 K": [-0.16, -0.1, -0.04, 0.04], "600 K": [-0.37, -0.25, -0.13, 0.0], "900 K": [-0.6, -0.42, -0.24, -0.04]}, "conductivity_mass_in_electron_masses": {"300 K": [4.4, 4.4, 4.5, 4.9], "600 K": [5.5, 5.6, 5.6, 6.0], "900 K": [6.8, 6.8, 6.8, 7.2]}, "seebeck_mass_in_electron_masses": {"300 K": [5.8, 5.8, 5.8, 5.1], "600 K": [4.5, 4.5, 4.5, 4.1], "900 K": [4.0, 4.0, 4.0, 3.9]}, "highest_power_factor_over_relaxation_time_1e10_W_per_m_K2_s": {"300 K": 11, "600 K": 16, "900 K": 19}, "doping_at_that_power_factor_per_cm3": {"300 K": 6e+20, "600 K": 1e+21, "900 K": 1e+21}, "seebeck_coefficient_at_that_power_factor_microvolt_per_K": {"300 K": 176, "600 K": 186, "900 K": 222}, "gap_of_these_bands_eV": 4.04}, "ground_state": {"method": "r²SCAN", "program": "dft", "energy_above_hull_meV_per_atom": 10, "magnetic_order": "none"}, "notes_on_the_results": {"notes": ["The bands are r²SCAN's, corrected by a fit to HSE06's own levels at 43 k-points. Near the edges the fit misses a point that is left out of it by about 4 meV, on average.", "The bands have a gap of 4.04 eV, against a gap of 2.91 eV in r²SCAN with spin–orbit coupling.", "Within 0.3 eV of their top, the valence bands have maxima at a point near k = (0.5, 0, −0.22) (2 valleys) and at a point near k = (1, 0.1, 0) (2 valleys, 0.19 eV lower). Here k is in the reciprocal axes of the conventional cell. Valleys with a barrier of under 15 meV between them count as one.", "The highest power factor is sought among the dopings of 10¹⁷ to 10²¹ per cm³ that give the coefficient the carriers' own sign, and leave the Fermi level within 0.5 eV of the gap. At 900 K it is still rising at one of those limits."], "on_the_method": {"known_error": "In our only tests with gaps over 1 eV in r²SCAN, on three oxides and TiCoSb, whose gaps reach 2.2 eV, it fell short of all 14 measured coefficients, typically by a third."}}, "run_times": {"this_property": ["r²SCAN+SOC single point with band energies, 5 runs (13 atoms, 81 k-points): from 9 s (bands at 4 k-points) to 39 s (bands at 127 k-points) on 16 vCPUs, summing to 95 s.", "Gaussian-process model of a hybrid's correction to the bands, 3 runs: 2 s each on 4 vCPUs (AMD EPYC), summing to 6 s.", "HSE06+SOC single point with band energies, 2 runs (13 atoms, 36 k-points, light settings): 93 s (bands at 12 k-points) and 1.8 min (bands at 18 k-points) on 16 vCPUs (AMD EPYC).", "BoltzTraP2, band interpolation and Boltzmann transport (13 atoms, 10 bands, 216 irreducible k-points): 8 s on 4 vCPUs (AMD EPYC).", "BoltzTraP2, band interpolation and search for valleys (13 atoms, 10 bands, 216 irreducible k-points): 5 s on 4 vCPUs (AMD EPYC).", "Together these used 81 vCPU-minutes."]}}